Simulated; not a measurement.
{"formula": "LaCu2Al2", "space_group": "I4/mmm", "property": "orbital make-up of the electronic states", "method": {"name": "r²SCAN, with Löwdin's projections of the states", "program": "our DFT code", "known_error": "In our tests on 61 crystals, our DFT code and VASP agreed within 0.05 eV on a centre and 1 point on a share nine times in ten, but another choice of orbitals often changes a share by 10 to 60% of itself, and typically moves a centre by 0.1 eV, or by 0.3 for an early metal's d and 0.7 for a metal's p."}, "notes": ["Our DFT code projects the states on free atoms' orbitals, made orthogonal by Löwdin's method, and our own script averages over energy, so counts and shares are approximate.", "A shell's centre is the mean energy of the middle 80% of its filled states, over all its element's atoms, and its marks are the means around their 10% and 90% points. Its count includes its share of the bonds, so a formally empty shell has one too.", "Energies are from the Fermi level, and states are counted down to −12 eV, or −17 for La 5d and Al 3p. A shell may have gaps between its marks, so its centre is a mean and needn't be a level. Weight in a distant band can pull a mark far out, and the centre too.", "Densities of states are of both spins, and are converged to about 5%, except beside narrow peaks and in dips. Those at the Fermi level are averaged over about 0.1 eV, so beside a steep edge they take in its tail.", "The rest of the states lies in shells that aren't named, such as most elements' outer s, or in no orbital, as between the atoms. Most metals' empty p shells aren't projected on, so their neighbours' counts and shares take in part of that weight.", "The d shell of La is wide enough to take in part of the neighbours' states, so its weight in the filled states and at the Fermi level can be too high.", "The f shell of La is empty in the free atom, so its count is mixed in from other states, and its weight in the filled states and at the Fermi level depends much on the projection."], "structure": {"cell": {"a": 4.142, "c": 10.865}, "sites": [["La", "2a", 0, 0, 0], ["Cu", "4e", 0, 0, 0.3819], ["Al", "4d", 0, 0.5, 0.25]], "relaxed_in": "r²SCAN", "starting_structure": "a calculated one from the Alexandria database"}, "values": {"filled_shells": {"La 5d": {"electrons_per_atom": 2.2, "centre_eV": -2.1, "lower_mark_eV": -5.5, "upper_mark_eV": -0.2}, "La 4f": {"electrons_per_atom": 0.2, "centre_eV": -1.62, "lower_mark_eV": -4.0, "upper_mark_eV": -0.2}, "Cu 3d": {"electrons_per_atom": 9.7, "centre_eV": -3.32, "lower_mark_eV": -3.9, "upper_mark_eV": -2.5}, "Al 3p": {"electrons_per_atom": 2.4, "centre_eV": -2.84, "lower_mark_eV": -6.9, "upper_mark_eV": -0.3}}, "states_at_the_fermi_level_per_eV_per_atom": 0.56, "mean_states_per_eV_per_atom_in_ranges_from_the_fermi_level": {"−1.5 to 0 eV": 0.58, "−0.3 to 0 eV": 0.63, "0 to 0.3 eV": 0.52, "0 to 1.5 eV": 0.37}, "shares_at_the_fermi_level_percent": {"Al 3p": 39, "La 5d": 34, "Cu 3d": 9, "La 4f": 3, "the rest": 15}, "states_at_the_fermi_level_per_eV_per_atom_of_its_element": {"La 5d": 0.97, "La 4f": 0.078, "Cu 3d": 0.12, "Al 3p": 0.55}}, "ground_state": {"method": "r²SCAN", "program": "our DFT code", "energy_above_hull_meV_per_atom": 19, "magnetic_order": "none"}, "notes_on_the_results": {"notes": ["Within 1.5 eV of the Fermi level the density of states, per eV and atom and averaged over about 0.1 eV, is highest (0.81) at −0.35 eV. Within 1.5 eV of the Fermi level it is lowest (0.19) at +1.10 eV."]}, "run_times": {"this_property": ["Our DFT code, r²SCAN single point with density of states (5 atoms, 9×9×9 k-mesh, 17×17×17 k-mesh for the density of states): 27 s on 4 vCPUs (AMD EPYC)."]}}